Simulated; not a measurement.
{"material": "amorphous Al₄₂Si₂₇B₁₈P₁₃ oxide", "family": "silicate glasses and oxynitrides", "design": {"base": "Al", "second": "P", "second_percent": 13, "third": "Si", "third_percent": 27, "fourth": "B", "fourth_percent": 18, "nitrogen": 0}, "nominal_atomic_percent": {"Al": 15.19, "B": 6.51, "O": 63.83, "P": 4.7, "Si": 9.76}, "method": "One cell of this glass, which learned potentials quenched from the melt and DFT then relaxed. One cell's values scatter about the glass's. Springs kept the hot anions from pairing. So fast a quench leaves more disorder than a real glass has, and the composition may really crystallise or unmix. VASP then calculated the cells in r²SCAN+rVV10 at one k-point, without spin. A cell counts as relaxed if no force is over 0.15 eV/Å. A learned potential proposes how the ions follow a strain or a field, and directions in which it slides are pinned. That can leave one cell's modulus a fifth too high. The moduli are Voigt's averages, an upper bound. Neighbours are counted within 1.32 times the cation's usual distance to its three nearest anions, and their means are over the cations. The mean bond length averages each kind of bond's median. The formation energy is from the elements' crystals and molecules, whose runs had their own cutoff and k-meshes, with no correction. The electrons' responses are plain r²SCAN's. The spectrum is of independent electrons on a finer mesh, with the empty bands raised by HSE06's shift. Tauc's line is fitted where α is 30,000 to 200,000 per cm, and no gap is given where it ends well below the cells' lowest transitions. The index is at 633 nm, from ε∞ in a finite field, with that spectrum's dispersion.", "check_against_measurements": {"summary": "Against measurements on dense films and bulk glasses of oxides and oxynitrides, this method's mean error, and its root-mean-square error in a change, were: density 1% low and 5% (45 cases); Young's modulus 18% low and 21% (29 cases); index 1% high and 3% (34 cases); dielectric constant κ 3% low and 37% (76 cases); Tauc gap 13% low and 23% (31 cases, and 1 with no value). Over amorphous materials of all sorts, they were 1% high and 2% for 50 bond lengths, and 1% high and 13% for 53 coordination numbers. No formation energy or thermal conductivity was compared.", "properties": {"density": {"bar": "met", "least_change_taken_as_resolved": "12%"}, "Young's modulus": {"bar": "missed, with an error in a change of 21% (23% among films), against a bar of 11% and 64% for predicting no change", "least_change_taken_as_resolved": "26%"}, "refractive index": {"bar": "missed, with an error in a change of 4.1% among films, against a bar of 3.5% and 19% for predicting no change", "least_change_taken_as_resolved": "7%"}, "dielectric constant κ": {"bar": "missed, with an error in a change of 37% (45% among films), against a bar of 15% and 90% for predicting no change", "least_change_taken_as_resolved": "57%"}, "Tauc gap": {"bar": "missed, with an error in a change of 23%, against a bar of 9% and 39% for predicting no change", "least_change_taken_as_resolved": "26%"}, "mean bond length": {"bar": "missed, with an error in a change of 2.7% among films, against a bar of 2% and 22% for predicting no change", "least_change_taken_as_resolved": "4%"}, "mean coordination number": {"bar": "missed, with an error in a change of 13% (15% among films), against a bar of 10% and 69% for predicting no change", "least_change_taken_as_resolved": "17%"}}}, "atoms_in_the_cell": {"Al": 15, "B": 6, "O": 62, "P": 5, "Si": 9}, "density_g_per_cm3": 2.431, "youngs_modulus_gpa": 78.108, "mean_coordination": 3.971, "mean_bond_length_angstrom": 1.648, "formation_energy_ev_per_atom": -2.887, "static_dielectric_constant": 4.851, "refractive_index": 1.521, "tauc_gap_ev": 6.869, "bulk_modulus_gpa": 40.107, "shear_modulus_gpa": 33.226, "electronic_dielectric_constant": 2.287, "hse06_gap_between_levels_at_gamma_ev": 5.901, "failures": [], "structure_from_the_learned_potential": {"cubic_cell_side_angstrom": 10.848, "positions_angstrom": {"Al": [[2.171, 2.217, 3.446], [6.493, 7.094, 7.763], [2.466, 4.165, 5.857], [7.154, 10.301, 7.191], [2.952, 9.167, 0.252], [3.041, 8.633, 5.362], [0.985, 5.629, 0.517], [8.398, 0.237, 5.055], [4.079, 5.547, 0.137], [8.522, 5.001, 6.228], [0.086, 9.744, 9.75], [6.982, 5.784, 0.302], [5.666, 10.539, 4.451], [1.326, 1.356, 6.139], [7.105, 5.971, 3.625]], "B": [[7.726, 7.615, 5.813], [5.583, 3.04, 0.086], [3.076, 10.296, 7.626], [7.629, 4.833, 8.829], [9.017, 0.836, 0.98], [0.141, 5.161, 4.872]], "O": [[2.322, 0.387, 7.135], [10.44, 0.345, 9.056], [8.078, 6.647, 6.744], [2.085, 4.057, 7.601], [0.606, 8.634, 8.547], [1.46, 5.172, 4.908], [0.631, 9.787, 2.688], [7.433, 10.023, 3.857], [7.325, 5.638, 1.992], [7.764, 4.528, 4.648], [2.087, 6.494, 7.776], [3.629, 8.519, 1.724], [6.267, 2.499, 9.865], [1.328, 8.882, 4.888], [9.679, 9.058, 10.714], [2.85, 8.909, 7.221], [10.797, 7.071, 0.845], [6.595, 10.451, 8.807], [9.024, 3.392, 2.581], [3.434, 6.972, 5.223], [2.063, 1.067, 2.071], [10.69, 1.798, 6.86], [3.554, 5.16, 9.315], [5.426, 8.147, 8.633], [6.608, 0.343, 5.802], [1.155, 0.5, 4.559], [0.58, 2.987, 3.179], [1.033, 5.196, 9.624], [5.18, 0.667, 3.13], [8.963, 8.337, 2.1], [10.803, 4.387, 1.205], [6.449, 2.943, 3.091], [2.77, 8.047, 9.807], [5.069, 2.194, 0.99], [8.153, 10.781, 1.513], [6.406, 8.768, 1.924], [7.76, 7.37, 4.506], [5.5, 4.428, 0.225], [6.876, 5.943, 9.118], [3.735, 2.901, 3.136], [9.897, 10.051, 4.613], [5.497, 6.395, 6.523], [8.524, 1.88, 0.29], [7.139, 8.635, 6.57], [10.371, 0.784, 1.165], [2.62, 5.682, 0.998], [4.338, 9.636, 5.005], [10.199, 5.03, 5.941], [5.399, 6.047, 4.03], [8.82, 0.006, 6.893], [4.114, 4.613, 5.628], [8.37, 6.979, 0.034], [7.854, 4.293, 7.641], [8.532, 1.981, 8.522], [5.33, 6.869, 0.447], [4.826, 9.529, 10.768], [2.219, 2.551, 5.267], [3.985, 10.475, 8.611], [1.434, 10.11, 0.211], [8.097, 4.225, 10.013], [8.497, 1.892, 4.571], [10.381, 5.232, 3.556]], "P": [[2.19, 5.163, 8.63], [4.621, 6.018, 5.339], [0.51, 9.987, 4.234], [10.451, 3.993, 2.619], [9.454, 7.788, 0.694]], "Si": [[7.884, 2.569, 9.853], [0.921, 0.123, 1.569], [7.789, 9.471, 2.376], [5.111, 8.336, 1.123], [7.888, 3.11, 3.757], [5.065, 2.179, 2.633], [2.043, 7.995, 8.383], [5.276, 9.626, 9.161], [9.685, 1.062, 7.852]]}}, "structure_relaxed_by_dft": {"cubic_cell_side_angstrom": 10.849, "positions_angstrom": {"Al": [[2.177, 2.206, 3.446], [6.483, 7.097, 7.754], [2.486, 4.159, 5.868], [7.182, 10.302, 7.22], [2.936, 9.141, 0.263], [3.032, 8.637, 5.358], [0.974, 5.641, 0.511], [8.402, 0.231, 5.068], [4.076, 5.549, 0.152], [8.491, 4.953, 6.231], [0.091, 9.743, 9.746], [6.971, 5.785, 0.292], [5.673, 10.543, 4.476], [1.338, 1.366, 6.133], [7.124, 5.975, 3.611]], "B": [[7.742, 7.605, 5.815], [5.581, 3.032, 0.086], [3.085, 10.288, 7.604], [7.583, 4.823, 8.818], [9.018, 0.849, 0.994], [0.132, 5.133, 4.908]], "O": [[2.317, 0.368, 7.11], [10.483, 0.358, 9.053], [8.04, 6.598, 6.73], [2.118, 4.051, 7.613], [0.596, 8.626, 8.54], [1.452, 5.178, 4.963], [0.621, 9.803, 2.689], [7.434, 10.019, 3.87], [7.342, 5.639, 1.98], [7.753, 4.52, 4.633], [2.092, 6.483, 7.78], [3.625, 8.511, 1.734], [6.279, 2.502, 9.865], [1.329, 8.911, 4.886], [9.664, 9.065, 10.691], [2.849, 8.891, 7.21], [10.762, 7.065, 0.805], [6.616, 10.461, 8.835], [9.043, 3.379, 2.588], [3.424, 6.986, 5.144], [2.074, 1.064, 2.068], [10.706, 1.818, 6.853], [3.558, 5.17, 9.33], [5.445, 8.158, 8.64], [6.626, 0.325, 5.825], [1.151, 0.521, 4.548], [0.593, 2.986, 3.185], [1.041, 5.182, 9.625], [5.189, 0.666, 3.152], [8.963, 8.34, 2.082], [10.812, 4.396, 1.222], [6.46, 2.932, 3.053], [2.765, 8.048, 9.8], [5.064, 2.174, 0.982], [8.162, 10.787, 1.532], [6.406, 8.772, 1.921], [7.774, 7.374, 4.501], [5.488, 4.422, 0.239], [6.836, 5.937, 9.109], [3.737, 2.905, 3.128], [9.901, 10.065, 4.619], [5.445, 6.476, 6.508], [8.515, 1.896, 0.312], [7.198, 8.634, 6.602], [10.376, 0.793, 1.159], [2.609, 5.702, 1.001], [4.339, 9.647, 5.034], [10.168, 4.963, 5.958], [5.423, 6.054, 4.03], [8.843, 0.02, 6.909], [4.121, 4.645, 5.628], [8.331, 7.008, 0.016], [7.785, 4.26, 7.632], [8.569, 1.995, 8.543], [5.328, 6.867, 0.449], [4.809, 9.527, 10.769], [2.246, 2.551, 5.264], [4.0, 10.469, 8.583], [1.425, 10.091, 0.212], [8.087, 4.241, 10.013], [8.486, 1.886, 4.575], [10.387, 5.212, 3.577]], "P": [[2.202, 5.161, 8.639], [4.612, 6.049, 5.315], [0.508, 10.006, 4.229], [10.464, 3.987, 2.629], [9.432, 7.798, 0.668]], "Si": [[7.897, 2.58, 9.864], [0.924, 0.129, 1.559], [7.788, 9.473, 2.384], [5.108, 8.336, 1.126], [7.886, 3.102, 3.745], [5.062, 2.17, 2.626], [2.037, 7.991, 8.374], [5.285, 9.636, 9.17], [9.714, 1.076, 7.859]]}}, "run_times": ["melt and quench on the learned potential PET-MAD-S 1.6 (with VASP's single points, to correct its pressure), 6 runs (97 to 100 atoms): 5,549 to 6,974 s each on 4 vCPUs (AMD EPYC).", "r²SCAN+rVV10 relaxation in VASP, 6 runs (97 to 100 atoms): 291 to 485 s each on 16 vCPUs (AMD EPYC, Intel Xeon).", "r²SCAN response to a field in VASP, 4 runs (97 to 100 atoms): 605 to 1,773 s each on 16 vCPUs (AMD EPYC, Intel Xeon).", "r²SCAN response to a field in VASP (again, by damped steps, as the Born charges had missed their sum rule), 2 runs (99 to 100 atoms): 1,755 to 1,814 s each on 16 vCPUs (AMD EPYC).", "r²SCAN+rVV10 force constants in VASP, 4 runs (97 to 100 atoms): 404 to 825 s each on 16 vCPUs (AMD EPYC).", "r²SCAN+rVV10 elastic constants in VASP, 6 runs (97 to 100 atoms): 605 to 987 s each on 16 vCPUs (AMD EPYC, Intel Xeon).", "HSE06 levels in VASP, 4 runs (97 to 100 atoms): 120 to 152 s each on 16 vCPUs (AMD EPYC, Intel Xeon).", "r²SCAN optical spectrum in VASP, 4 runs (97 to 100 atoms): 331 to 544 s each on 16 vCPUs (AMD EPYC, Intel Xeon)."]}